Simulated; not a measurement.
{"formula": "Ho3Pt", "space_group": "Pnma", "property": "Bader charges", "method": {"name": "r²SCAN, with Bader's analysis of the density", "program": "our DFT code", "known_error": "In our tests on ten compounds of lanthanides with 4f in the core, our DFT code's charge on the lanthanide was 0.03 to 0.08 e higher than VASP's, and no other element's differed by more."}, "notes": ["A Bader charge is not an oxidation state: in a salt it's usually smaller, and in an alloy it also counts how the atoms share the space.", "Our own script averages the atoms' charges, and gives any maximum of the density on a bond between two like atoms of a non-metal or metalloid to those atoms.", "Electrons between the atoms, as in an electride, count as an atom's unless the density has a maximum there.", "The values leave out spin–orbit coupling.", "The remaining notes are on the crystal's structure and ground state.", "Ho is calculated as trivalent, with its 4f electrons held in the core, so their moment and levels are left out. Its PAW file is pslibrary's, regenerated with an added f projector that was set by agreement with VASP.", "The ground state's values with spin–orbit coupling are our DFT code's without it, plus the changes that VASP finds in r²SCAN, since our DFT code can't add it with our PAW files that hold 4f electrons in the core."], "caution": "The crystal's structure or ground state is in some doubt; see the notes after the results.", "values": {"mean_charges_e": {"Ho": 0.91, "Pt": -2.74}, "mean_basin_volumes_Å3": {"Ho": 23.8, "Pt": 35.9}}, "structure": {"cell": {"a": 6.99, "b": 9.566, "c": 6.412}, "sites": [["Ho", "4c", 0.0271, 0.25, 0.1336], ["Ho", "8d", 0.1754, 0.0622, 0.6802], ["Pt", "4c", 0.3846, 0.25, 0.9482]], "relaxed_in": "r²SCAN", "starting_structure": "a calculated one from the Materials Project"}, "ground_state": {"method": "r²SCAN", "program": "our DFT code", "energy_above_hull_meV_per_atom": 3, "magnetic_order_without_4f_moments": "ferromagnetic", "kind_of_order_is_decided_in_this_method": false}, "notes_on_the_results": {"notes": ["The remaining notes are on the crystal's structure and ground state.", "The magnetic order is undecided, since the lowest states are too close to rank with confidence. DFT often gives a metal weak moments, outside its 4f shells, that the real one lacks, so this one's may not be real.", "Its lanthanide's own metal may have a lower magnetic order or stacking than we have counted, which could raise the energy above the hull slightly."]}, "run_times": {"this_property": ["Our DFT code, r²SCAN single point with Bader charges (16 atoms, 240 k-points, spin-polarised): 88 s on 16 vCPUs (AMD EPYC)."]}}